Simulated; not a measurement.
{"material": "amorphous SiO₂/largely crystalline HfO₂ with an oxide layer of 50% Li and 50% Lu", "family": "dipole layers between amorphous silica and largely crystalline hafnia", "design": {"dopant": "Li", "codopant": "Lu", "share": 50}, "added_cations_1e14_per_cm2": {"Li": 3.63, "Lu": 3.63}, "method": "Learned potentials made this structure. NEP89 quenched the two films, and PET-MAD relaxed them, and then, with every mass set to 25 u, melted the middle of the stack at 5000 K, held it at 3200 K for 4.5 ps, cooled it to 1400 K in 9 ps and then to 100 K, and relaxed it. r²SCAN at 500 eV (PAW, Γ point, dipole correction) then relaxed it for up to 12 steps, towards 0.12 eV/Å. Atoms tagged 0 stayed where the potentials put them, and those tagged 2 moved as one body. The undoped stacks' and crystalline oxides' values were calculated beforehand in the DFT code, with the same PAW files. A threshold shift is the vacuum step of a blank, which is the same stack with a layer of HfO₂, less this stack's.", "check_against_measurements": "This method missed its check: for six elements, differences between mean shifts were 0.32 V off, where 0.25 was allowed and predicting no change gives 0.44. That supports a large change's direction, and not its size. The other quantities are unchecked. No measured shift was compared for Li. No measured shift was compared for Lu.", "limits": "There is no silicon channel, gate metal or fixed charge, and the layer was put at the interface by hand. The potentials have no explicit long-range electrostatics. PET-MAD's energies favour large dipoles more than r²SCAN's do, so it probably exaggerates differences between layers. The slab's free faces can set its gap. The melt's height is fixed by an assumed volume for each oxide, which the added thickness mostly repeats.", "note": "This is one small glass. Its step scatters from glass to glass by 0.6 to 1.2 V, depending on the layer, so only the mean of many is a prediction. A state's shares are as the DFT code divides it among the atoms, and another division would give other shares.", "zero_of_the_shifts": "The blank only adds HfO₂ to HfO₂, which should shift nothing, yet its vacuum step lies 0.26 ± 0.05 V from that of the stack with no layer, for an unknown cause. So the zero of these shifts is unsure by about that much, and those from the blank were mostly more negative than the measured ones.", "threshold_shift_of_all_cells_V": {"mean": -0.632, "standard_error": 0.084, "cells": 128, "mean_from_the_stack_with_no_layer": -0.367}, "r2SCAN": {"vacuum_step_hafnia_less_silica_eV": -1.071, "slab_gap_eV": 4.012, "highest_filled_state_shares": {"O": 0.93, "Si": 0.05, "Hf": 0.0, "Li": 0.01, "Lu": 0.0}, "lowest_empty_state_shares": {"O": 0.39, "Si": 0.0, "Hf": 0.61, "Li": 0.0, "Lu": 0.0}, "threshold_shift_V": -1.315, "largest_force_left_eV_per_angstrom": 0.106, "dopants": {"Li": {"effective_coordination_number": 2.57, "oxygen_bond_angstrom": 1.917, "share_of_its_oxygens_on_Si": 1.0, "share_of_its_oxygens_on_Hf": 0.22}, "Lu": {"effective_coordination_number": 5.35, "oxygen_bond_angstrom": 2.196, "share_of_its_oxygens_on_Si": 0.6, "share_of_its_oxygens_on_Hf": 0.65}}, "Si_O_Si_bridges": 39, "oxygens_on_one_Si": 18, "O_O_bonds": 0}, "structure_from_the_learned_potentials": {"cell_angstrom": [10.5, 10.5, 28.0], "elements": "O Si Si Si O O O Si O O O Si Si O Si O Si Si Si O Si O O Si O O O Si Si O O O O O Si O O Si O O Si O O O O Si O O Si O O O O Si O Si O O O Si Si O O Si O O O O O O O O Hf O O Hf O O O O Hf O O Hf Hf O Hf O O O Hf O Hf O O O O O Hf O Hf O O O Hf O O Hf O O Hf Hf O O Hf O O O O Hf Hf O O O O Hf O Hf O O Hf O O O Hf O O O Hf O Hf O O Hf Li Li O Li O Lu O O O O Lu O O Li Lu Lu", "tags": "1110001111100100011011100101100111000101100000110010101100000111001000012121221112122112221111122121211122121111212222112211112222121122222211211111111111111111", "positions_angstrom": [[3.596, 2.294, 11.964], [3.727, 3.857, 11.396], [6.752, 6.945, 9.011], [1.159, 3.825, 5.862], [6.919, 7.622, 5.878], [6.469, 1.469, 6.099], [10.092, 4.299, 9.832], [7.162, 0.885, 12.709], [1.789, 8.017, 12.968], [7.952, 10.135, 13.39], [5.963, 7.189, 10.376], [8.874, 3.632, 6.188], [10.361, 4.846, 8.363], [7.857, 2.264, 16.793], [3.841, 4.795, 5.666], [1.033, 4.197, 7.449], [7.846, 0.888, 6.777], [8.247, 1.29, 9.78], [3.176, 9.494, 10.032], [4.77, 3.497, 5.267], [8.495, 4.305, 10.172], [9.814, 0.867, 9.957], [3.029, 0.03, 13.472], [8.081, 8.376, 6.762], [1.217, 0.791, 8.099], [8.359, 4.502, 11.745], [1.856, 8.238, 7.28], [5.22, 4.557, 13.866], [0.508, 10.477, 9.292], [8.982, 2.022, 6.481], [10.392, 9.069, 8.732], [5.124, 4.421, 12.215], [6.702, 8.132, 14.68], [6.714, 5.264, 13.985], [2.26, 1.358, 6.996], [3.602, 4.779, 7.265], [3.718, 9.927, 8.49], [0.178, 4.03, 15.129], [2.317, 4.683, 5.074], [7.957, 2.883, 9.663], [4.045, 0.758, 12.361], [7.567, 8.204, 8.321], [1.594, 2.268, 5.848], [10.159, 4.002, 5.236], [4.715, 6.122, 5.344], [6.066, 3.047, 6.15], [6.651, 7.236, 17.208], [7.454, 0.821, 11.108], [0.318, 7.854, 7.755], [0.245, 6.421, 8.529], [1.684, 10.166, 10.336], [8.157, 9.908, 6.221], [5.565, 0.774, 12.984], [4.162, 3.597, 8.208], [7.812, 2.173, 13.46], [7.998, 8.602, 13.828], [7.372, 3.883, 5.626], [3.384, 2.216, 7.809], [7.768, 0.681, 8.362], [3.17, 9.232, 7.113], [5.41, 7.195, 6.354], [4.189, 3.883, 9.789], [7.7, 5.646, 9.55], [2.409, 9.034, 14.02], [5.585, 6.609, 7.869], [2.811, 0.039, 6.22], [4.139, 10.323, 11.054], [9.612, 7.793, 6.634], [8.996, 4.578, 7.51], [4.389, 8.449, 6.422], [5.712, 3.369, 7.722], [1.092, 5.347, 14.962], [4.159, 0.11, 22.498], [9.093, 4.475, 14.939], [5.631, 0.111, 21.113], [2.583, 0.24, 18.641], [2.866, 8.867, 22.87], [8.151, 7.109, 20.918], [9.271, 8.201, 14.835], [4.127, 5.549, 14.451], [0.253, 3.6, 18.562], [8.154, 3.61, 20.92], [9.267, 6.942, 17.121], [4.159, 3.61, 22.5], [6.743, 5.363, 21.404], [1.816, 8.837, 19.234], [7.37, 3.242, 15.167], [5.626, 7.111, 21.11], [0.06, 1.86, 22.921], [0.059, 8.861, 22.923], [2.746, 6.165, 15.713], [9.203, 4.752, 18.568], [7.6, 3.523, 18.52], [9.817, 0.161, 16.412], [1.524, 5.231, 19.229], [2.905, 0.111, 20.912], [5.307, 8.859, 22.926], [0.37, 2.796, 14.101], [9.411, 3.61, 22.501], [3.219, 4.666, 17.076], [1.492, 5.364, 21.399], [1.719, 2.176, 19.224], [9.432, 2.112, 18.803], [7.016, 4.708, 16.652], [1.496, 1.862, 21.397], [0.375, 7.113, 21.108], [6.731, 8.84, 19.352], [6.746, 1.86, 21.406], [4.124, 5.532, 19.331], [6.947, 1.646, 19.261], [5.419, 5.589, 17.769], [8.068, 7.363, 18.729], [5.631, 3.611, 21.113], [5.46, 3.596, 18.248], [1.495, 8.863, 21.396], [0.38, 0.112, 21.107], [0.057, 5.362, 22.923], [5.304, 5.362, 22.926], [4.068, 7.061, 17.218], [3.555, 3.554, 18.869], [9.409, 7.111, 22.5], [8.157, 0.104, 20.92], [6.892, 5.556, 19.237], [2.199, 0.816, 16.874], [4.175, 1.52, 18.976], [8.554, 0.529, 17.898], [2.903, 3.613, 20.916], [9.414, 0.108, 22.499], [8.117, 5.363, 22.874], [8.12, 1.863, 22.875], [10.373, 8.57, 16.573], [2.863, 5.366, 22.87], [3.497, 8.256, 14.978], [2.609, 4.918, 11.601], [6.744, 8.861, 21.403], [2.899, 7.12, 20.914], [0.378, 3.613, 21.108], [2.867, 1.863, 22.869], [4.156, 7.112, 22.498], [5.307, 1.86, 22.926], [2.61, 6.95, 18.755], [9.262, 9.103, 18.325], [8.117, 8.86, 22.876], [5.666, 0.091, 18.85], [2.386, 6.822, 11.631], [4.185, 6.648, 9.674], [3.092, 7.929, 10.205], [10.489, 7.726, 13.187], [4.167, 9.592, 17.999], [5.246, 8.702, 16.25], [8.299, 7.564, 12.623], [0.471, 3.312, 16.59], [5.422, 3.196, 14.693], [1.16, 9.492, 15.006], [7.939, 6.373, 15.575], [1.486, 7.334, 16.998], [6.699, 10.328, 17.166], [9.368, 3.266, 12.888], [0.894, 1.105, 15.365], [6.984, 6.085, 11.94]]}, "structure_after_r2SCAN": {"cell_angstrom": [10.5, 10.5, 28.0], "elements": "O Si Si Si O O O Si O O O Si Si O Si O Si Si Si O Si O O Si O O O Si Si O O O O O Si O O Si O O Si O O O O Si O O Si O O O O Si O Si O O O Si Si O O Si O O O O O O O O Hf O O Hf O O O O Hf O O Hf Hf O Hf O O O Hf O Hf O O O O O Hf O Hf O O O Hf O O Hf O O Hf Hf O O Hf O O O O Hf Hf O O O O Hf O Hf O O Hf O O O Hf O O O Hf O Hf O O Hf Li Li O Li O Lu O O O O Lu O O Li Lu Lu", "tags": "1110001111100100011011100101100111000101100000110010101100000111001000012121221112122112221111122121211122121111212222112211112222121122222211211111111111111111", "positions_angstrom": [[3.532, 2.436, 11.894], [3.65, 3.993, 11.339], [6.732, 6.97, 8.999], [1.159, 3.825, 5.862], [6.919, 7.622, 5.878], [6.469, 1.469, 6.099], [10.073, 4.341, 9.844], [7.084, 1.09, 12.676], [1.668, 8.182, 12.993], [7.941, 10.368, 13.316], [5.929, 7.253, 10.345], [8.874, 3.632, 6.188], [10.361, 4.846, 8.363], [7.714, 2.627, 16.698], [3.841, 4.795, 5.666], [1.033, 4.197, 7.449], [7.846, 0.888, 6.777], [8.234, 1.342, 9.759], [3.175, 9.557, 10.039], [4.77, 3.497, 5.267], [8.467, 4.36, 10.148], [9.789, 0.878, 9.952], [2.918, 0.237, 13.354], [8.081, 8.376, 6.762], [1.217, 0.791, 8.099], [8.289, 4.584, 11.714], [1.856, 8.238, 7.28], [5.035, 4.823, 13.806], [0.49, 10.489, 9.29], [8.982, 2.022, 6.481], [10.392, 9.069, 8.732], [5.014, 4.609, 12.163], [6.614, 8.44, 14.6], [6.531, 5.531, 13.945], [2.26, 1.358, 6.996], [3.602, 4.779, 7.265], [3.718, 9.927, 8.49], [0.02, 4.389, 15.018], [2.317, 4.683, 5.074], [7.972, 2.936, 9.603], [3.99, 0.916, 12.29], [7.567, 8.204, 8.321], [1.594, 2.268, 5.848], [10.159, 4.002, 5.236], [4.715, 6.122, 5.344], [6.066, 3.047, 6.15], [6.502, 7.614, 17.124], [7.381, 0.975, 11.08], [0.318, 7.854, 7.755], [0.245, 6.421, 8.529], [1.673, 10.205, 10.335], [8.157, 9.908, 6.221], [5.491, 0.94, 12.96], [4.162, 3.597, 8.208], [7.679, 2.399, 13.434], [7.934, 8.837, 13.75], [7.372, 3.883, 5.626], [3.384, 2.216, 7.809], [7.768, 0.681, 8.362], [3.17, 9.232, 7.113], [5.41, 7.195, 6.354], [4.177, 3.957, 9.763], [7.68, 5.687, 9.512], [2.27, 9.298, 13.958], [5.585, 6.609, 7.869], [2.811, 0.039, 6.22], [4.133, 10.452, 11.009], [9.612, 7.793, 6.634], [8.996, 4.578, 7.51], [4.389, 8.449, 6.422], [5.712, 3.369, 7.722], [0.902, 5.728, 14.842], [3.983, 0.531, 22.39], [8.928, 4.805, 14.839], [5.455, 0.532, 21.005], [2.426, 0.633, 18.538], [2.69, 9.288, 22.762], [7.975, 7.53, 20.81], [9.2, 8.469, 14.762], [3.923, 5.825, 14.32], [0.103, 3.997, 18.446], [7.978, 4.031, 20.811], [9.115, 7.324, 17.072], [3.983, 4.031, 22.392], [6.567, 5.784, 21.296], [1.632, 9.244, 19.117], [7.209, 3.569, 15.075], [5.45, 7.532, 21.002], [-0.116, 2.281, 22.813], [-0.117, 9.282, 22.815], [2.585, 6.525, 15.598], [9.043, 5.122, 18.45], [7.45, 3.909, 18.413], [9.67, 0.519, 16.309], [1.337, 5.656, 19.126], [2.729, 0.532, 20.804], [5.131, 9.28, 22.818], [0.254, 3.161, 13.99], [9.235, 4.031, 22.393], [3.008, 5.042, 16.978], [1.316, 5.786, 21.29], [1.553, 2.571, 19.123], [9.283, 2.505, 18.694], [6.849, 5.05, 16.574], [1.32, 2.283, 21.289], [0.199, 7.535, 21.0], [6.562, 9.259, 19.245], [6.57, 2.281, 21.298], [3.949, 5.93, 19.233], [6.784, 2.05, 19.155], [5.272, 5.978, 17.705], [7.901, 7.787, 18.648], [5.455, 4.032, 21.005], [5.294, 3.992, 18.176], [1.319, 9.284, 21.288], [0.204, 0.533, 20.999], [-0.119, 5.783, 22.815], [5.128, 5.783, 22.818], [3.913, 7.424, 17.115], [3.39, 3.947, 18.766], [9.233, 7.532, 22.392], [7.981, 0.525, 20.812], [6.74, 5.967, 19.148], [2.047, 1.214, 16.775], [4.005, 1.915, 18.868], [8.413, 0.915, 17.8], [2.727, 4.034, 20.808], [9.238, 0.529, 22.391], [7.941, 5.784, 22.766], [7.944, 2.284, 22.767], [10.232, 8.933, 16.51], [2.687, 5.788, 22.761], [3.389, 8.574, 14.91], [2.512, 5.041, 11.487], [6.568, 9.282, 21.295], [2.723, 7.541, 20.806], [0.202, 4.034, 21.0], [2.691, 2.285, 22.761], [3.98, 7.534, 22.39], [5.131, 2.281, 22.818], [2.447, 7.349, 18.642], [9.106, 9.497, 18.245], [7.941, 9.281, 22.768], [5.505, 0.512, 18.733], [2.332, 6.944, 11.67], [4.148, 6.683, 9.697], [3.112, 8.0, 10.269], [10.391, 7.721, 13.24], [4.01, 9.976, 17.909], [5.127, 9.069, 16.179], [8.224, 7.729, 12.6], [0.301, 3.684, 16.478], [5.248, 3.475, 14.654], [1.041, 9.824, 14.924], [7.804, 6.691, 15.53], [1.337, 7.703, 16.893], [6.542, 10.724, 17.056], [9.28, 3.403, 12.82], [0.755, 1.447, 15.254], [6.95, 6.209, 11.908]]}, "run_times": ["melt and quench of 2 cells with the learned potential PET-MAD, 64 runs (160 atoms): 1,886 to 5,383 s each on 4 vCPUs (AMD EPYC, Intel Xeon).", "r²SCAN relaxation, 128 runs (160 atoms): 102 to 1,441 s each on 16 vCPUs (AMD EPYC, Intel Xeon).", "HSE06 single point, 4 runs (160 atoms): 375 to 519 s each on 16 vCPUs (AMD EPYC)."]}